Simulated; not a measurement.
{"formula": "ZnV2O6", "space_group": "C2/m", "property": "barrier to an ion's migration", "of": {"ion": "Zn", "charge": 2, "mechanism": "interstitial", "path": "the easiest"}, "method": {"name": "HSE06 in a supercell, on paths from nudged elastic bands in the learned potential PET-MAD", "program": "The DFT code, with UPET 0.3.1 and ASE 3.30 for the paths", "known_error": "In our tests on 21 barriers of charged defects in insulators, nearly all of them vacancies, HSE06 missed the measured one by 0.16 eV on average and was too low in 17, where r²SCAN missed by 0.13 eV."}, "notes": ["The barrier is the least energy, above the lowest form of one isolated interstitial, at which the hops that were found join into an endless path. The energy to make the interstitial, its binding to other defects, and zero-point motion are left out.", "The supercell has 72 atoms and repeats every 9.3 Å, with the crystal's lattice held. The interstitial is made by adding Zn²⁺, against a uniform background charge, so no polaron goes with it. The lattice is r²SCAN's, and HSE06's own could give another barrier. The potential has no notion of charge, so its own energies may be those of another charge.", "The potential's own figures, the hops' lengths and the size corrections come from structures that the learned potential PET-MAD relaxed and DFT didn't. The potential was trained on r²SCAN, and has no notion of charge.", "Each energy has its own size correction, for the strain between the defect and its periodic copies, which the potential finds in a cell of 288 atoms. By a sum over point charges, the charge's interaction with its copies makes the barrier too high by about 1.0 eV divided by the static permittivity, which wasn't calculated.", "HSE06 samples the supercell's whole zone with one special k-point.", "The search follows a limited number of forms and hops, and can miss a lower path.", "Fixed settings of the search for hops, unless a run says otherwise: BFGS relaxes the defect's forms to 0.015 eV/Å or for 150 steps, whichever comes first. Each hop is first relaxed halfway along, in up to 5 of the roomiest ways past the atoms in between. Only hops that may bear on a barrier, and a few more, get a band, by one of those ways. Another way gets one only if its middle lies below that band's top, so a lower way can be missed. A band starts with 5 to 9 images between its ends, and has springs of 1 eV/Å² and the improved tangent. FIRE moves it to 0.3 eV/Å or for 25 steps, and then, with its top image climbing and looser limits for the others, to 0.04 eV/Å or for 80 steps. A band that passes a resting place is split there. A top image that hasn't settled is then moved on its own, by BFGS. A hop is given up if its ends relax to other places, if over 0.12 eV/Å is left on its top image, or if an atom jumps over 2.2 Å between images. In a larger cell BFGS relaxes each form and saddle to 0.01 eV/Å or for 110 steps, with a saddle kept from moving along its band. Any band still running 120 minutes into the search is stopped, and so is any relaxation at 180 minutes.", "Fixed settings of DFT's correction of a hop: it takes up to 10 quasi-Newton steps, which start from the potential's force constants and move no atom over 0.2 Å. They end once the next is predicted to change the energy by under 0.02 eV, or 0.06 after the last that is allowed, and that change is added. A saddle whose first forces reach 0.15 eV/Å (rms) is also tested by a step off it, if any step is left. HSE06 takes its own such steps after the semilocal functional's, from that one's geometry and force constants wherever it has settled the cell.", "The remaining notes are on the crystal's structure and ground state.", "A measured crystal that otherwise matches it is reported with a distortion to a lower symmetry, which the calculated one lacks.", "In our tests on thirteen oxides of pentavalent V, the gap in r²SCAN was from 13% narrower than the measured one to 30% wider, and more often wider."], "structure": {"cell": {"a": 9.265, "b": 3.478, "c": 6.632, "beta": 110.34}, "sites": [["Zn", "2a", 0, 0, 0], ["V", "4i", 0.1958, 0, 0.6607], ["O", "4i", 0.0379, 0, 0.7276], ["O", "4i", 0.3059, 0, 0.4325], ["O", "4i", 0.3458, 0, 0.8888]], "relaxed_in": "r²SCAN", "starting_structure": "a calculated one from the Materials Project"}, "values": {"barrier_eV": 0.43, "path_crosses_the_crystal": "in the bc plane", "hops_calculated_in_DFT": [{"between": "form A and form A", "atoms_move_in_step": false, "atoms_move_by_Å": [2.34, 2.34], "saddle_above_the_lowest_form_eV": 0.43}], "neighbours_of_the_ion_that_moves_farthest": {"at_the_limiting_saddle": "3 O at 1.83 to 1.89 Å", "nearest_other_atom_there": "O at 2.46 Å", "nearest_O_there_had_they_not_moved": "1.63 to 1.71 Å"}, "size_correction_in_the_barrier_eV": -0.09, "by_the_learned_potential_alone": {"barrier_eV": 0.45, "energies_along_the_limiting_hop_without_size_correction_eV": [0.0, 0.09, 0.39, 0.54, 0.48, 0.54, 0.4, 0.11, 0.02], "limiting_hop_bows_by_Å": 0.2}}, "ground_state": {"method": "r²SCAN", "program": "dft", "energy_above_hull_meV_per_atom": 4, "magnetic_order": "none"}, "notes_on_the_results": {"notes": ["As the potential relaxes it, without DFT, the interstitial can rest in several forms. Form A is at (0.50, 0.00, 0.24), with 5 O at 1.92 to 2.21 Å, 1 more O at 2.38 Å and 5 V at 2.81 to 3.26 Å. Form B, which is 0.74 eV higher, is a pair of Zn atoms 2.83 Å apart, in place of one on a site of Zn.", "The path that was followed crosses the crystal along b. With other hops, which only the potential followed here and puts no higher than the limiting one, a path crosses the crystal in the bc plane.", "In the potential, and before any correction for the cell's size, the limiting hop has a resting place on the way, 0.06 eV below the saddle.", "For comparison, r²SCAN by the DFT code puts the limiting saddle 0.38 eV above the same form of the interstitial, with the same correction for the cell's size, where HSE06 has 0.43.", "On the interstitial as r²SCAN had relaxed it, HSE06 found forces of 0.68 eV/Å (rms), and took 2 steps, which moved atoms by up to 0.21 Å. On the saddle as r²SCAN had relaxed it, HSE06 found forces of 0.67 eV/Å (rms), and took 1 step, which moved atoms by up to 0.11 Å.", "Of 22 candidate hops, the potential has a finished band for 12. With no correction for the cell's size, it has the limiting hop's top at 0.54 eV. The lowest hops that this calculation left to the potential are one from form A to form A, of 3.50 Å along c, with its top at 0.47 eV; one from form A to form A, in which 2 atoms move, but not in step, by 2.34 and 2.34 Å, at 0.73 eV; one from form A to form A, of 3.13 Å along c, at 0.87 eV. Those with no finished band include one from form A to form A, of 4.95 Å along ⟨110⟩, whose roughly relaxed middle lies at 1.11 eV.", "In the supercell the potential has 0.54 eV for the saddle that limits its own easiest path, and on the same structures, with no atom moved, a second potential, PET-OMat, has 0.43 eV."]}, "run_times": {"this_property": ["HSE06 single point, 7 runs: from 10 s (9 atoms, 60 k-points) to 44 s (73 atoms, 1 k-point, charged cell) on 16 vCPUs (AMD EPYC), summing to 3.6 min.", "r²SCAN single point, 6 runs: from 5 s (9 atoms, 60 k-points) to 37 s (73 atoms, 1 k-point, charged cell) on 4 vCPUs, summing to 2.0 min.", "The learned potential PET-MAD, relaxations and nudged elastic bands for an interstitial's hops, then single points of the smaller cell in PET-OMat (73 atoms, at least 12 paths, minima and saddles relaxed again with 289 atoms): 74 min on 16 vCPUs (AMD EPYC).", "The learned potential PET-MAD, finite-difference Hessian to precondition DFT's steps, 2 runs (73 atoms): 84 to 86 s each on 4 vCPUs (AMD EPYC).", "Together these used 21 vCPU-hours."]}}